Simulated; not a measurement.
{"formula": "C14H16CdN10O8", "space_group": "P-1", "property": "effective masses", "method": {"name": "r²SCAN+rVV10 without spin–orbit coupling or phonons, as the bare bands' conductivity masses, averaged over each edge's carriers at 300 K", "program": "The DFT code and BoltzTraP2 26.3.1", "known_error": "We have no test on crystals of molecules or on bands as narrow as its electrons', whose masses depend strongly on the functional, and whose real carriers often hop as small polarons."}, "notes": ["A carrier's mass is the harmonic mean over directions.", "The distance to the next band is the least at one k-point, among the states within 0.1 eV of the edge.", "Coordinates of k are in the reciprocal axes of the conventional cell.", "The remaining notes are on the crystal's structure and ground state.", "In a crystal of molecules, the gap in r²SCAN+rVV10 was typically 35 to 45% narrower than by G₀W₀ in our tests."], "values": {"electron_mass_mₑ": 4.2, "electron_masses_by_direction_mₑ": {"at 28° from a": 2.1, "at 23° from [1−1−1]": 5.3, "at 23° from [01−1]": 19}, "electron_density_of_states_mass_mₑ": 5.4, "effective_density_of_conduction_states_at_300_K_per_cm3": 3.1e+20, "conduction_bottom_at": "zone-boundary point k = (0.5, 0.5, 0)", "distance_to_the_next_conduction_band_eV": 0.08, "hole_mass_mₑ": 2.4, "hole_masses_by_direction_mₑ": {"at 16° from a": 1.0, "at 7° from [1−1−1]": 4.2, "at 30° from the normal to the ac plane": 31}, "hole_density_of_states_mass_mₑ": 3.7, "effective_density_of_valence_states_at_300_K_per_cm3": 1.8e+20, "valence_top_at": "Γ", "distance_to_the_next_valence_band_eV": 0.02}, "structure": {"cell": {"a": 6.008, "b": 7.183, "c": 12.131, "alpha": 85.05, "beta": 87.21, "gamma": 63.67}, "sites": [["Cd", "1a", 0, 0, 0], ["C", "2i", 0.0081, 0.659, 0.1776], ["C", "2i", 0.1648, 0.7304, 0.2312], ["C", "2i", 0.2725, 0.6389, 0.3329], ["C", "2i", 0.3362, 0.962, 0.2235], ["C", "2i", 0.3823, 0.0486, 0.6258], ["C", "2i", 0.4196, 0.7132, 0.3796], ["C", "2i", 0.4532, 0.8771, 0.3246], ["O", "2i", 0.121, 0.7293, 0.6012], ["O", "2i", 0.2487, 0.1481, 0.5476], ["O", "2i", 0.367, 0.7752, 0.9213], ["O", "2i", 0.3932, 0.8748, 0.6737], ["N", "2i", 0.0552, 0.4902, 0.7819], ["N", "2i", 0.1006, 0.2579, 0.9199], ["N", "2i", 0.1954, 0.8901, 0.1774], ["N", "2i", 0.2071, 0.4953, 0.8563], ["N", "2i", 0.2339, 0.357, 0.939], ["H", "2i", 0.0132, 0.2061, 0.4521], ["H", "2i", 0.0711, 0.6505, 0.6593], ["H", "2i", 0.2401, 0.5126, 0.3732], ["H", "2i", 0.2712, 0.8312, 0.6398], ["H", "2i", 0.3423, 0.6663, 0.8876], ["H", "2i", 0.3609, 0.0889, 0.1785], ["H", "2i", 0.5158, 0.7112, 0.968], ["H", "2i", 0.4896, 0.3538, 0.5422]], "relaxed_in": "r²SCAN+rVV10", "starting_structure": "a measured one from the Crystallography Open Database"}, "ground_state": {"method": "r²SCAN+rVV10", "program": "dft", "energy_above_hull_meV_per_atom": 206, "magnetic_order": "none"}, "notes_on_the_results": {"notes": ["The remaining notes are on the crystal's structure and ground state.", "Its volume ends 8% smaller than in the measured structure from which it began. The calculation leaves out thermal and zero-point expansion."]}, "run_times": {"this_property": ["r²SCAN+rVV10 single point with band energies, 6 runs (49 atoms, 24 k-points): from 8 s (bands at 1 k-point) to 41 s (bands at 320 k-points) on 16 vCPUs (AMD EPYC), summing to 2.5 min.", "BoltzTraP2, band interpolation and Boltzmann transport (49 atoms, 5 bands, 584 irreducible k-points): 6 s on 4 vCPUs (AMD EPYC).", "Together these used 40 vCPU-minutes."]}}